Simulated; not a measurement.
{"formula": "BaCa2CdCl8", "space_group": "P2/m", "property": "effective masses", "method": {"name": "r²SCAN+rVV10 without spin–orbit coupling or phonons, as the bare bands' conductivity masses, averaged over each edge's carriers at 300 K", "program": "The DFT code and BoltzTraP2 26.3.1", "known_error": "We have no test on bands as narrow as its holes', whose masses depend strongly on the functional, and whose real carriers often hop as small polarons, while in our tests the electrons' masses of 12 semiconductors were 8% off HSE06's."}, "notes": ["A carrier's mass is the harmonic mean over directions.", "The distance to the next band is the least at one k-point, among the states within 0.1 eV of the edge.", "Coordinates of k are in the reciprocal axes of the conventional cell.", "The remaining notes are on the crystal's structure and ground state.", "The gap of a halide in r²SCAN+rVV10 is typically 25 to 35% too narrow, by our tests."], "structure": {"cell": {"a": 6.304, "b": 8.474, "c": 6.448, "beta": 90.72}, "sites": [["Ba", "1a", 0, 0, 0], ["Ca", "2l", 0.5, 0.2626, 0.5], ["Cd", "1b", 0, 0.5, 0], ["Cl", "2m", 0.2691, 0, 0.6181], ["Cl", "2n", 0.2531, 0.5, 0.6616], ["Cl", "4o", 0.2495, 0.2821, 0.154]], "relaxed_in": "r²SCAN+rVV10", "starting_structure": "a calculated one from the Alexandria database"}, "values": {"electron_mass_mₑ": 0.69, "electron_masses_by_direction_mₑ": {"along b": 0.62, "at 21° from [10−1]": 0.65, "at 20° from [101]": 0.82}, "electron_density_of_states_mass_mₑ": 0.65, "effective_density_of_conduction_states_at_300_K_per_cm3": 1.3e+19, "conduction_bottom_at": "Γ", "distance_to_the_next_conduction_band_eV": 1.3, "hole_mass_mₑ": 6.9, "hole_masses_by_direction_mₑ": {"at 4° from [101]": 3.2, "along b": 14, "at 5° from [10−1]": 18}, "hole_density_of_states_mass_mₑ": 10, "effective_density_of_valence_states_at_300_K_per_cm3": 8.4e+20, "valence_top_at": "near k = (0.13, 0.5, 0.27)", "distance_to_the_next_valence_band_eV": 0.02}, "ground_state": {"method": "r²SCAN+rVV10", "program": "dft", "energy_above_hull_meV_per_atom": 67, "magnetic_order": "none"}, "run_times": {"this_property": ["r²SCAN+rVV10 single point with band energies, 5 runs (12 atoms, 36 k-points): from 9 s (bands at 52 k-points) to 28 s (bands at 238 k-points) on 16 vCPUs (Intel Xeon), summing to 94 s.", "r²SCAN+rVV10 single point with band energies (12 atoms, 36 k-points, bands at 1 k-point): 13 s on 4 vCPUs (Intel Xeon).", "BoltzTraP2, band interpolation and Boltzmann transport (12 atoms, 8 bands, 542 irreducible k-points): 6 s on 4 vCPUs (AMD EPYC).", "Together these used 26 vCPU-minutes."]}}